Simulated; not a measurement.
{"formula": "SrSiO3", "space_group": "C2/c", "property": "point defect", "of": {"defect": "O vacancy", "site": ["O", "8f", 0.2224, 0.4059, 0.3846]}, "method": {"name": "r²SCAN supercell at one k-point, searched from several starting structures in PBEsol, corrected for its size, and set against HSE06's band edges", "program": "VASP 6.6.1, with our DFT code for the band edges and the permittivity, and pydefect 0.10.1 for the correction", "known_error": "Seven anion vacancies' levels were 0.6 eV from measured ones on average; formation energies were 0.5 eV off for Schottky and Frenkel pairs, nearly all in halides, and a like calculation of neutral oxygen vacancies was 0.8 eV off."}, "notes": ["Charges from +2 to 0 were calculated, in a supercell of 90 atoms whose images lie 10.9 Å apart. There, at one mean-value k-point, away from Γ, VASP relaxed seven defect structures with PBEsol, and then, with r²SCAN, the best at each charge that the defect held. A relaxation stops, often at its first step in the second functional, once it is predicted to gain under 4 meV more in the first or 8 meV in the second, and that gain is counted. One that runs out of steps may have up to 50 meV left. The size correction (after Kumagai and Oba) uses a static permittivity of 6.4 to 7.6 by axis. Of three sites it is on the one that is lowest at a charge of +2, by 0.19 and 0.76 eV in PBEsol. Its other charges were started only there, and on another site its levels may differ. Of the five sites that O has, only three were calculated.", "The remaining notes are on the crystal's structure and ground state.", "The gap in r²SCAN is typically 20 to 30% too narrow, by our tests."], "caution": "Some of these results are doubtful; see the notes after them.", "structure": {"cell": {"a": 12.346, "b": 7.152, "c": 10.892, "beta": 111.61}, "sites": [["Sr", "4c", 0.25, 0.25, 0], ["Sr", "8f", 0.0869, 0.2404, 0.4991], ["Si", "4e", 0, 0.8316, 0.25], ["Si", "8f", 0.1239, 0.4579, 0.2463], ["O", "4e", 0, 0.3686, 0.25], ["O", "8f", 0.0472, 0.0654, 0.8892], ["O", "8f", 0.1067, 0.3105, 0.7482], ["O", "8f", 0.127, 0.4079, 0.105], ["O", "8f", 0.2224, 0.4059, 0.3846]], "relaxed_in": "r²SCAN", "starting_structure": "a measured one from the Crystallography Open Database"}, "values": {"host_band_gap_eV": 6.42, "stable_charges": [2, 1, 0], "further_charges_may_be_stable": true, "transition_levels": [{"charges": "+2/+1", "above_valence_band_eV": 1.52, "below_conduction_band_eV": 4.9}, {"charges": "+1/0", "above_valence_band_eV": 2.94, "below_conduction_band_eV": 3.48}], "formation_energy_with_fermi_level_at_valence_band_top_eV": {"+2": -3.44, "+1": -1.92, "0": 1.02}, "formation_energy_with_fermi_level_in_mid_gap_eV": 1.02, "growth_for_these_energies": {"favours_the_defect": "most", "chemical_potentials_from_elements_at_0_K_eV": {"O": -4.82}, "in_equilibrium_with": ["elemental Si", "solid Sr₂SiO₄ from the Materials Project"]}, "opposite_growth": {"chemical_potentials_from_elements_at_0_K_eV": {"O": -1.1}, "in_equilibrium_with": ["O₂ gas at 1000 K and 1 bar"], "adds_to_formation_energy_eV": 3.71}, "unpaired_electrons": {"+2": 0, "+1": 1, "0": 0}, "capture_of_a_carrier": {"charge_before": 1, "captures": "electron", "zero_phonon_line_eV": 3.48, "relaxation_energy_eV": 1.46, "mean_phonon_energy_meV": 69, "huang_rhys_factor": 21.2, "classical_barrier_to_nonradiative_capture_eV": 0.69, "emission_peak_if_radiative_eV": 2.02, "emission_width_at_300_K_eV": 0.8}}, "ground_state": {"method": "r²SCAN", "program": "our DFT code", "energy_above_hull_meV_per_atom": 0, "magnetic_order": "none"}, "notes_on_the_results": {"notes": ["Aligned by the mean electrostatic potential, HSE06's valence-band top lies 0.80 eV below r²SCAN's, and its conduction-band bottom 0.29 eV above r²SCAN's, whose gap is 5.32 eV with the supercell's settings. Unless it is said below, a deep level stays put while those edges move, so its depth changes by that edge's shift.", "At a charge of +2, its nearest Si (at first 1.59 Å away) moves about 0.5 Å outwards. At a charge of +1, with one unpaired electron and 67% of the atoms' spin on one Si and one O, its nearest Si (at first 1.59 Å away) moves about 0.05 Å outwards. At a charge of 0, its nearest Si (at first 1.59 Å away) moves about 0.15 Å inwards.", "At a charge of +1 the defect can capture an electron from the conduction-band bottom, which frees 3.48 eV. The atoms then move, by 2.9 amu^½ Å in mass-weighted distance, and give 1.46 eV to phonons, so the emission peaks at 2.02 eV. Of that relaxation, 0.43 eV is the correction for the cell's size, mostly for the ions' polarisation beyond it. The motion and its forces are only those within the cell. By the forces that set off that motion, the phonons' mean energy is 69 meV, and so the Huang–Rhys factor is 21. That makes the band 0.75 eV wide at half its height in the cold, and 0.80 eV at 300 K. The two states' parabolas cross 0.69 eV up, which is the classical barrier to capture without light. Any error in HSE06's gap passes into these energies. Stiff modes rule the phonons' mean energy, so the Huang–Rhys factor is a lower bound. In our tests in GaN, this method's emission peaks were 0.15 to 0.9 eV too low.", "No run was made at a negative charge, since the search stops where PBEsol shows no level of the defect's own for more electrons, so such a state isn't ruled out.", "At a charge of +2, the Si that has lost its O may regain a fourth bond by sharing an anion from nearby. Two thirds of such vacancies relaxed to that form in our runs, but no starting structure had it, and this one may have missed it. Of eight that missed it and were repeated in a larger supercell, two reached it there, in zircon-type YVO₄ and ScVO₄, and their energies fell by 1.7 and 1.0 eV. So here the energy at +2 may be too high, and a level too low or missing.", "O₂ is taken as no richer than at 1000 K and 1 bar, and all else is at 0 K. With the Fermi level less than 1.92 eV above the valence-band top its energy is below zero, so it would form until it had pushed the Fermi level back.", "HSE06 often makes so wide a gap too narrow, by a few tenths of an eV or, in the widest, by over 2 eV, so levels may lie further from one edge or both than is given, and one just inside the true gap may be missed. The edges' error also passes into the formation energies of charged states, and of those with a shallow or localised carrier."]}, "run_times": {"this_property": ["Our DFT code, r²SCAN single point (30 atoms, 24 k-points): 13 s on 4 vCPUs (AMD EPYC).", "Our DFT code, HSE06 single point with band energies (30 atoms, 15 k-points, bands at 1 k-point): 87 s on 16 vCPUs (AMD EPYC).", "Our DFT code, r²SCAN single point with band energies (30 atoms, 48 k-points, bands at 4 k-points): 8 s on 16 vCPUs (AMD EPYC).", "Our DFT code, r²SCAN DFPT Γ-point phonons, permittivity and Born charges with their ground state (30 atoms, 24 k-points, further k-points of its own for the field's response): 66 s on 16 vCPUs (AMD EPYC).", "pydefect, finite-size charge corrections, 9 runs: 1 to 2 s each on 4 vCPUs (AMD EPYC), summing to 17 s.", "Its runs, timed or not, include those on the perfect crystal, and any on an element, but not those behind its hull of competing phases."]}}